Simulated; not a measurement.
{"formula": "Ti3CO", "space_group": "C2/c", "property": "optical response and colour of a metal", "method": {"name": "r²SCAN", "program": "dft", "known_error": "In our tests on 21 metals, its reflectance near 633 nm missed the measured one by 4 percentage points in the median, but by 19 to 28 in copper, TiN and AuAl₂, and in an earlier test by 38 in VN."}, "notes": ["The spectrum is that of independent particles, without local fields or spin–orbit coupling. The free electrons' damping isn't calculated, but taken as 0.1 eV. The transitions between bands are smeared by 0.1 eV, and their lifetimes, which would smooth peaks and dips, are left out.", "A reflectance is a flat surface's at normal incidence, and the colour is that of its mirror reflection in daylight. They and ε are means over polarisations. The film is free-standing and has that mean ε, and the sunlight is AM1.5G. The sphere is far smaller than the wavelength, and a value for a range is a mean over photon energy.", "The lowest plasmon is taken as the first energy at which ε₁ rises through zero with an ε₂ under 2, or under 5 if that zero is sharp. The strongest peak of energy loss can lie far higher. Over 8 eV ε₁ often grazes zero, so the plasmon can be many eV wide, and another zero could have counted. Its energy hasn't been tested against measurement."], "values": {"unscreened_plasma_energy_of_free_electrons_eV": 2.14, "least_unscreened_plasma_energy_over_polarisations_eV": 1.82, "polarisation_of_plasmon_and_onset": "in the direction in which the crystal conducts best", "lowest_plasmon_eV": 16.1, "interband_onset_eV": null, "reflectance_percent": {"450 nm": 51, "550 nm": 55, "633 nm": 57, "650 nm": 57}, "permittivity_at_633_nm": {"ε1": -2.8, "ε2": 21}, "interband_ε2": {"0.5 eV": 72, "0.75 eV": 53, "1 eV": 39, "1.25 eV": 28, "1.5 eV": 26, "2 eV": 21, "3 eV": 10, "5 eV": 7.3}, "plasmonic_quality_−ε1/ε2_at_633_nm": 0.13, "colour_CIELAB": {"L*": 79, "a*": 0, "b*": 4, "C*": 4}, "sunlight_absorbed_by_an_opaque_piece_percent": 42, "daylight_through_a_10_nm_film_percent": 25, "width_of_hyperbolic_range_eV": 0.0, "absorption_of_a_small_sphere_in_water_um2_per_um3": {"400 to 700 nm": 19, "700 to 1350 nm": 5.1}, "mean_interband_ε2_from_800_to_2500_nm": 41}, "structure": {"cell": {"a": 9.962, "b": 9.037, "c": 5.234, "beta": 97.92}, "sites": [["Ti", "8f", 0.1223, 0.2462, 0.1044], ["Ti", "8f", 0.1267, 0.421, 0.6485], ["Ti", "8f", 0.137, 0.0803, 0.6245], ["C", "8f", 0.2475, 0.4149, 0.009], ["O", "4e", 0, 0.0764, 0.25], ["O", "4e", 0, 0.7538, 0.25]], "relaxed_in": "r²SCAN", "starting_structure": "a calculated one from the Alexandria database"}, "ground_state": {"method": "r²SCAN", "program": "dft", "energy_above_hull_meV_per_atom": 70, "magnetic_order": "none"}, "notes_on_the_results": {"notes": ["The free electrons' plasma energy is 2.14 eV (2.4 at 44° from c, 2.2 at 36° from a and 1.8 along b). The plasmon is given for light polarised in the direction in which the crystal conducts best. That polarisation's ε₁ first rises through zero at 3.38 eV, but with an ε₂ of 7.8 that is too damped to count as a plasmon. The lowest zero that is sharp, or has little loss, is the plasmon at 16.10 eV.", "For light polarised in the direction in which the crystal conducts best, the ε₂ of the transitions between bands is already over 1 at 0.3 eV, the lowest energy that is looked at, so no onset is given. A clear window, in which it stays under 1 just above the plasmon, is looked for only where the plasmon lies under 5 eV.", "At 633 nm, depending on the polarisation, the reflectance runs from 56 to 60%, a contrast of 4 points.", "The absorption of a small sphere of it in water has no strong, clear peak between 0.5 and 5 eV, but rises to 52 μm² per μm³ by 5 eV. The sphere's plasmon needs ε₁ near −3.5 and a small ε₂.", "From 0.3 eV, the lowest energy that is looked at, to 1.88 eV, ε₁ is negative for one polarisation and positive for another, and that is the widest of several such stretches. But to count as hyperbolic it has to be larger in size than ε₂ in both, and no such range is 0.05 eV wide. Within that stretch it comes nearest at 1.38 eV, where ε is −5.2 + 23i at 36° from a and 5.2 + 29i at 28° from c."]}, "run_times": {"this_property": ["r²SCAN single point with independent-particle optics (20 atoms, 300 k-points, 150-point k-mesh for the optics, 230 bands, k·p interpolation between the k-points): 75 s on 16 vCPUs (AMD EPYC)."]}}